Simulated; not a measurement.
{"formula": "Mg2ZrTi", "space_group": "P4mm", "property": "magnetic moments under pressure", "method": {"name": "r²SCAN, from cells of slightly less and more volume with the shape and atoms relaxed, at 0 K", "program": "dft", "known_error": "In our tests of r²SCAN on three strongly magnetic metals, the net moment's fall with pressure was within 12% of the measured one in two of them, but three times too small in YFe₂, and in 29 crystals whose d ln m/d ln V was 1 or more, another meta-GGA found no magnetic order in half, and typically differed by a factor of two in the rest."}, "caution": "Some of these results are doubtful; see the notes after them.", "structure": {"cell": {"a": 2.989, "c": 9.547}, "sites": [["Mg", "1a", 0, 0, 0], ["Mg", "1b", 0.5, 0.5, 0.2584], ["Zr", "1a", 0, 0, 0.5293], ["Ti", "1b", 0.5, 0.5, 0.7489]], "relaxed_in": "r²SCAN", "starting_structure": "a calculated one from the Alexandria database"}, "values": {"log_moment_slope_with_log_volume": null, "hydrostatic_bulk_modulus_GPa": 62.1}, "ground_state": {"method": "r²SCAN", "program": "dft", "energy_above_hull_meV_per_atom": 36, "magnetic_order": "ferromagnetic", "kind_of_order_is_decided_in_this_method": false}, "notes_on_the_results": {"notes": ["With 2% less and more volume (steps of 0.02 in ln V), and the shape and atoms relaxed, in the same magnetic order, the pressure changes by +1.29 and −1.20 GPa, which is a bulk modulus of 62.1 GPa. Each 1% of volume changes a by 0.32% and c by 0.36%.", "The integral of the spin density's size, which is 0.07 μB per atom, changes by −3.29% when squeezed and by +6.75% when stretched. Those make no single slope, as where the spin state changes. The squeezed side alone gives a d ln m/d ln V of 1.64 and the stretched side 3.37, and neither counts as a result.", "The remaining notes are on the crystal's structure and ground state.", "The magnetic order is undecided, since the lowest states are too close to rank with confidence. DFT often gives a metal weak moments that the real one lacks, so this one's may not be real."]}, "run_times": {"this_property": ["r²SCAN relaxation in a fixed cell, 7 runs (4 atoms, 2,420 k-points, spin-polarised): from 21 s (1 step) to 52 s (2 steps) on 16 vCPUs (Intel Xeon), summing to 4.2 min."]}}